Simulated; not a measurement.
{"formula": "La2SiTe", "space_group": "P4/mmm", "property": "band gap", "method": {"name": "HSE06, without phonons or spin–orbit coupling, but for the values that name the coupling", "program": "dft", "known_error": "In our tests HSE06 closed several narrow gaps, of up to 0.3 eV, and an optical one of 0.75 eV. A zero can also be false where the real crystal has a lower symmetry."}, "notes": ["The calculation keeps the crystal's symmetry, so it could miss a gap that needs orbitals or charges to order, or atoms to pair."], "values": {"band_gap_eV": 0.0, "band_gap_with_spin_orbit_eV": 0.0}, "structure": {"cell": {"a": 4.497, "c": 6.334}, "sites": [["La", "1a", 0, 0, 0], ["La", "1d", 0.5, 0.5, 0.5], ["Si", "1b", 0, 0, 0.5], ["Te", "1c", 0.5, 0.5, 0]], "relaxed_in": "r²SCAN+rVV10", "starting_structure": "a calculated one from the Alexandria database"}, "ground_state": {"method": "r²SCAN+rVV10", "program": "dft", "energy_above_hull_meV_per_atom": 93, "band_gap_eV": 0.0, "band_gap_with_spin_orbit_eV": 0.0, "magnetic_order": "none"}, "notes_on_the_results": {"notes": ["When HSE06 is made self-consistent with spin–orbit coupling, there is still no gap."]}, "run_times": {"this_property": ["HSE06 single point with band energies (4 atoms, 108 k-points, bands at 7 k-points): 6 s on 16 vCPUs (AMD EPYC).", "r²SCAN+SOC single point with band energies (4 atoms, 216 k-points, with a search for the band edges over many further k-points): 5 s on 16 vCPUs (AMD EPYC).", "HSE06+SOC single point with band energies (4 atoms, 108 k-points, bands at 3 k-points): 35 s on 16 vCPUs (AMD EPYC).", "r²SCAN single point, 2 runs (4 atoms): 3 s (72 k-points) and 9 s (1,694 k-points) on 4 vCPUs (AMD EPYC).", "r²SCAN single point with band energies (4 atoms, 360 k-points, bands at 186 k-points): 7 s on 4 vCPUs (AMD EPYC).", "Together these used 14 vCPU-minutes."]}}